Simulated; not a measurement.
{"formula": "MgFeAlO4", "space_group": "P4_122", "property": "electric field gradients and quadrupole couplings", "method": {"name": "r²SCAN+U (U = 2.5 eV on Fe)", "program": "dft", "known_error": "In our tests on 74 crystals, none a known magnet or with a U, 83 quadrupole couplings lay typically 10% from the measured ones, but small ones can be far off, and in four salts with nearly degenerate d orbitals Fe's Mössbauer splittings were mostly 1.6 to 3 times too large."}, "notes": ["The gradients are for atoms at rest. Vzz is the tensor's principal value of largest size. A coupling is the size of eQVzz/h, for the isotope's tabulated quadrupole moment Q (Stone, IAEA, INDC(NDS)-0833, 2021). A site's number counts its element's sites in the structure's order.", "The gradients are those of the magnetic state, whose order, uneven filling of the orbitals or slight distortion can give a site a gradient or an asymmetry that the structure's symmetry forbids. Where it makes a site's atoms differ, the largest is given. An NQR line leaves out the hyperfine field of that order, which would split it.", "The remaining notes are on the crystal's structure and ground state.", "In our tests on oxides, the gap in r²SCAN with a U missed measured ones by 0.5 eV on average, and was about as often too wide as too narrow.", "r²SCAN+U can choose the wrong magnetic order, or give one to a crystal that really has none."], "structure": {"cell": {"a": 5.864, "c": 8.246}, "sites": [["Mg", "4c", 0.2512, 0.2512, 0.375], ["Fe", "4a", 0, 0.2577, 0], ["Al", "4b", 0.5, 0.2581, 0], ["O", "8d", 0.0314, 0.2625, 0.7539], ["O", "8d", 0.2622, 0.4819, 0.9819]], "relaxed_in": "r²SCAN+U (U = 2.5 eV on Fe)", "starting_structure": "a calculated one from the Open Quantum Materials Database"}, "values": {"sites": {"Mg": {"Vzz_1e21_V_per_m2": 0.108, "asymmetry": 0.57, "isotope": "25Mg", "quadrupole_coupling_size_MHz": 0.522, "highest_NQR_line_MHz": 0.148}, "Fe": {"Vzz_1e21_V_per_m2": -3.23, "asymmetry": 0.18}, "Al": {"Vzz_1e21_V_per_m2": -0.53, "asymmetry": 0.21, "Vzz_axis": "at 37° to its shortest bond (to O)", "isotope": "27Al", "quadrupole_coupling_size_MHz": 1.87, "highest_NQR_line_MHz": 0.555}, "O1": {"Vzz_1e21_V_per_m2": -0.91, "asymmetry": 0.38, "isotope": "17O", "quadrupole_coupling_size_MHz": 0.566, "highest_NQR_line_MHz": 0.165}, "O2": {"Vzz_1e21_V_per_m2": -1.12, "asymmetry": 0.65, "isotope": "17O", "quadrupole_coupling_size_MHz": 0.691, "highest_NQR_line_MHz": 0.194}}}, "ground_state": {"method": "r²SCAN+U", "program": "dft", "energy_above_hull_meV_per_atom": 26, "magnetic_order": "antiferromagnetic"}, "notes_on_the_results": {"notes": ["By Löwdin's projections, Al's p orbital along the axis of Vzz holds 0.46 electrons, and the two across it 0.46 each on average. These counts move charge from anions to cations, so they compare only between sites with like neighbours, and to about 0.03 electron. In our tests an imbalance of under 0.2 electron followed the gradient poorly."]}, "run_times": {"this_property": ["r²SCAN+U single point with electric field gradients (56 atoms, 96 k-points, spin-polarised): 83 s on 16 vCPUs (AMD EPYC).", "r²SCAN+U single point (56 atoms, 96 k-points, spin-polarised): 90 s on 16 vCPUs (AMD EPYC).", "Together these used 46 vCPU-minutes."]}}